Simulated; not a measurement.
{"material": "amorphous W₄₈Zr₃₈Al₁₄", "nominal_atomic_percent": {"Al": 14.0, "W": 48.0, "Zr": 38.0}, "how_its_cells_were_made": "The learned potential PET-MAD-S 1.6 cooled 6 melts of about 100 atoms (starting temperature 3000 to 3400 K) at 33 to 110 K/ps, with its pressure corrected to DFT's, to 45% of their starting temperature, and then to 300 K in a few ps. VASP, in r²SCAN at one k-point, without spin, then relaxed each glass's atoms and volume at 0 K. So fast a quench leaves more disorder than a real glass has, and the composition may really crystallise or unmix.", "cell": "Number 3 of 6. One cell's values scatter about the glass's.", "atoms_in_the_cell": {"Al": 14, "W": 48, "Zr": 38}, "structure": {"method": "A learned potential's quench, relaxed in r²SCAN by VASP.", "cubic_cell_side_angstrom": 12.337, "positions_angstrom": {"Al": [[10.33, 5.3, 2.79], [1.15, 7.79, 2.2], [8.71, 1.87, 11.93], [8.6, 4.03, 1.33], [11.46, 7.91, 5.1], [4.12, 0.32, 12.29], [11.41, 0.52, 3.2], [2.46, 10.65, 0.22], [4.95, 5.64, 1.45], [10.18, 0.49, 7.44], [0.78, 6.37, 6.82], [1.45, 3.32, 12.32], [0.24, 8.52, 12.13], [9.75, 4.39, 11.34]], "W": [[2.92, 1.41, 5.39], [6.75, 10.87, 8.8], [2.95, 4.86, 8.19], [4.55, 9.95, 7.28], [4.87, 8.77, 4.92], [5.42, 8.51, 9.87], [1.59, 11.88, 4.01], [6.83, 10.98, 5.83], [3.38, 7.03, 3.31], [6.35, 1.26, 0.99], [6.21, 7.2, 11.98], [5.0, 0.51, 7.32], [7.35, 8.71, 3.89], [5.44, 8.2, 2.21], [7.13, 3.1, 6.57], [10.1, 9.76, 0.09], [4.15, 11.36, 5.02], [11.05, 2.97, 4.23], [3.27, 6.05, 5.78], [5.52, 10.08, 12.14], [10.83, 5.29, 5.68], [8.87, 6.68, 0.17], [12.24, 11.23, 11.58], [4.4, 3.44, 6.44], [7.82, 11.54, 0.17], [11.12, 9.41, 9.89], [8.65, 1.45, 2.29], [8.4, 5.31, 6.93], [3.94, 3.14, 1.07], [5.71, 3.17, 8.68], [3.34, 10.0, 2.72], [7.53, 6.26, 2.28], [2.88, 1.98, 8.04], [11.95, 11.61, 8.81], [8.91, 6.78, 4.81], [10.91, 2.74, 1.54], [7.59, 0.66, 7.57], [7.72, 8.98, 1.1], [2.31, 5.37, 1.45], [12.16, 1.89, 8.32], [9.24, 10.43, 7.77], [10.07, 2.93, 6.62], [0.03, 1.19, 5.73], [6.19, 3.39, 2.35], [10.47, 0.09, 0.68], [1.27, 3.63, 9.61], [9.19, 9.45, 5.42], [10.63, 7.08, 10.77]], "Zr": [[5.98, 5.9, 4.62], [1.75, 0.54, 10.31], [4.17, 11.31, 9.72], [0.11, 8.99, 7.57], [11.51, 2.07, 11.04], [1.22, 2.65, 3.01], [6.17, 11.13, 2.77], [1.1, 3.66, 6.2], [3.84, 2.62, 10.61], [10.28, 8.03, 2.49], [6.47, 0.93, 10.35], [2.01, 11.52, 7.22], [9.03, 0.6, 4.98], [0.05, 10.35, 2.11], [3.09, 7.79, 8.09], [11.13, 4.75, 8.71], [8.4, 3.82, 4.17], [3.33, 7.94, 0.19], [12.02, 5.59, 0.44], [9.26, 10.85, 2.78], [8.19, 8.99, 10.35], [9.99, 7.48, 7.79], [1.81, 9.68, 9.94], [1.94, 8.93, 5.06], [9.48, 12.01, 10.19], [1.12, 0.66, 1.07], [3.81, 0.77, 2.7], [3.62, 4.0, 3.79], [0.96, 6.68, 9.94], [6.02, 1.44, 4.62], [8.76, 2.81, 9.16], [7.86, 6.01, 9.77], [11.55, 10.88, 5.4], [4.1, 5.62, 10.78], [0.75, 5.61, 3.84], [6.54, 3.99, 11.78], [5.53, 5.91, 7.85], [7.09, 8.28, 7.11]]}}, "density": {"method": "The volume that VASP's r²SCAN gave after the learned potential's quench.", "known_error": "Against 31 measured amorphous metals it was 3% high on average, and its root-mean-square error in a change was 9%.", "g_per_cm3": 11.2}, "resistivity": {"method": "Calculated by the Kubo–Greenwood formula, in r²SCAN without spin, by our plane-wave PAW DFT code, at 500 eV on a shifted 3×3×3 mesh. The formula's delta function is broadened to a half-width of 0.1 eV at 1/e of its height. The conductivity is averaged over the axes. The structure is VASP's relaxed one, with no thermal motion, so the temperature enters only by the Fermi function. Spin–orbit coupling, localisation beyond the cell, and a real sample's impurities, voids and surfaces are left out.", "known_error": "It narrowly missed our bar on 93 measured amorphous metals with under 40% of Mn, Fe and Co. It was about 10% low on average, and the root-mean-square error of the logarithm was 26% (32% among films), against 53% for one constant. By a split made afterwards, the 71 that are based on transition metals give 21% against 28%, with 83% of clearly different pairs in the right order, where our bar is 85%. All ten that measure over 300 µΩ cm came out at 0.4 to 0.7 of that. Only one of the 93 held nitrogen, and none was a boride or phosphide of an early transition metal.", "cautions": ["Some of these results are doubtful; see the notes after them."], "at_300_k_microohm_cm": 166.0, "at_other_broadenings_microohm_cm": {"0.05 eV": 176.0, "0.2 eV": 158.0, "0.4 eV": 149.0}, "notes_on_the_results": {"cautions": ["In this cell, the program found no broadening at which the conductivity is level at 300 K.", "Among the checked alloys that were calculated at 100 to 200 µΩ cm, one constant did as well as this method (22%), so a small difference from another such alloy may not be real."]}}, "density_of_states": {"method": "Our sums over the same levels, in r²SCAN without spin, by our plane-wave PAW DFT code, each broadened by exp(−x²/s²) with s = 0.15 eV, and counting both spins.", "known_error": "It wasn't checked against measurements. A measured Sommerfeld coefficient is larger than the bare one, by the electrons' coupling to vibrations and spins.", "at_the_fermi_level_per_ev_and_atom": 0.77}, "run_times": ["r²SCAN ground state and Kubo–Greenwood sums in our DFT code (100 atoms): 297 s on 16 vCPUs (AMD EPYC)."]}